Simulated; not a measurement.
{"formula": "HoN", "space_group": "Fm-3m", "property": "large polarons", "method": {"name": "r²SCAN, by Fröhlich's model and Feynman's solution of it, from the band masses, the Born charges and the vibrations at Γ", "program": "our DFT code", "known_error": "In our tests on six simple semiconductors and halides, the electrons' coupling lay within 20% of the value that follows from measurements in five (listed by Devreese, arXiv:cond-mat/0004497) and was half of it in CuCl (whose measured phonon we took from memory), and holes, edges of d or f bands and compounds of Pb, Bi or Po weren't tested; none of those tests used our PAW files with 4f in the core."}, "notes": ["In our runs in r²SCAN the transverse optical mode of such rare-earth nitrides was soft, and imaginary in LaN, NdN and SmN, whose measured structures are cubic. Other calculations also find cubic LaN unstable at 0 K, but stable at 500 K (Chen et al., arXiv:2104.12879). So the real mode may be much stiffer at room temperature, and any value that rests on it is doubtful.", "With 4f held in the core, the band edges are those of the other electrons, and the real crystal may have a 4f level between them.", "Masses are in electron masses, at the polar phonons' energy from each band edge, and α is the Fröhlich coupling. The model leaves out short-range forces, which can trap a carrier whatever its α.", "The remaining notes are on the crystal's structure and ground state.", "Ho is calculated as trivalent, with its 4f electrons held in the core, so their moment and levels are left out. Its PAW file is pslibrary's, regenerated with an added f projector that was set by agreement with VASP."], "caution": "Some of these results are doubtful; see the notes after them.", "structure": {"cell": {"a": 4.852}, "sites": [["Ho", "4a", 0, 0, 0], ["N", "4b", 0.5, 0.5, 0.5]], "relaxed_in": "r²SCAN", "starting_structure": "a measured one from the Crystallography Open Database"}, "values": {"electron_frohlich_coupling": 0.569, "electron_polaron_binding_meV": 38, "electron_polaron_mass_m_e": 0.21, "hole_frohlich_coupling": 0.844, "hole_polaron_binding_meV": 57, "hole_polaron_mass_m_e": 0.56, "mean_longitudinal_polar_phonon_meV": 66}, "ground_state": {"method": "r²SCAN", "program": "our DFT code", "energy_above_hull_meV_per_atom": 0, "magnetic_order_without_4f_moments": "none"}, "notes_on_the_results": {"notes": ["ε∞ is 10.52 and ε₀ is 102, and 1/ε∞ − 1/ε₀, as a mean over directions, is 0.0853. The longitudinal polar modes that screen most lie at about 66 meV.", "Electrons, at X: the conductivity mass is 0.19, and α uses ⟨√m⟩² = 0.22. Summed over the polar modes, α is 0.57, and with a mean phonon of 66 meV the length √(ħ/2mω) is 16.3 Å. The polaron is bound by 38.0 meV, and its mass is 0.21. With the band's anisotropy, the coupling is taken to add to the polaron's mass as α = 0.70 would in a round band. By direction and band, the masses run from about 0.13 to 0.91 or more, so one mass stands for them only roughly.", "Holes, at Γ: the conductivity mass is 0.48, and α uses ⟨√m⟩² = 0.48, over 3 bands. Summed over the polar modes, α is 0.84, and with a mean phonon of 66 meV the length √(ħ/2mω) is 11.0 Å. The polaron is bound by 56.5 meV, and its mass is 0.56. By direction and band, the masses run from about 0.16 to 1.0 or more, so one mass stands for them only roughly.", "With so narrow a calculated gap, ε∞ and a light band's mass can be far off, and the polarons' values with them.", "The remaining notes are on the crystal's structure and ground state.", "In r²SCAN, a gap as narrow as this crystal's is often half the real one, or less."]}, "run_times": {"this_property": ["Our DFT code, r²SCAN DFPT Γ-point phonons, permittivity and Born charges with their ground state (2 atoms, 9×9×9 k-mesh, 14×14×14 k-mesh for the field's response in a reduced basis, 18×18×18 k-mesh for the sum of the electric susceptibility): 41 s on 4 vCPUs (AMD EPYC).", "Our DFT code, r²SCAN DFPT Γ-point phonons with their ground state (2 atoms, 14×14×14 k-mesh): 19 s on 4 vCPUs (AMD EPYC).", "Our DFT code, r²SCAN single point with band energies, 2 runs (2 atoms, 9×9×9 k-mesh): 4 s (bands at 56 k-points) and 4 s (bands at 49 k-points) on 4 vCPUs (AMD EPYC).", "Together these used 4.5 vCPU-minutes."]}}